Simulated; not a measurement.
{"formula": "La2RhP", "space_group": "Amm2", "property": "plasma frequency and Fermi velocity", "method": {"name": "r²SCAN", "program": "The DFT code and BoltzTraP2 26.3.1", "known_error": "In our tests on 28 metals, its plasma frequencies missed the measured ones by 13% in the median and were mostly too high, most of all in the magnets Fe and FeSn, at 1.7 and 2.6 times the measured."}, "notes": ["BoltzTraP2 interpolated the bands from 2410 irreducible k-points. The sums over the Fermi surface are at 300 K, without spin–orbit coupling. The plasma frequency is Drude's, unscreened. All electrons are taken to have one mean free path λ, which isn't calculated. Correlations that make electrons heavier are left out."], "caution": "Some of these results are doubtful; see the notes after them.", "structure": {"cell": {"a": 4.32, "b": 4.09, "c": 11.089}, "sites": [["La", "2a", 0, 0, 0], ["La", "2b", 0.5, 0, 0.2718], ["Rh", "2a", 0, 0, 0.7271], ["P", "2b", 0.5, 0, 0.5565]], "relaxed_in": "r²SCAN", "starting_structure": "a calculated one from the Alexandria database"}, "values": {"plasma_frequency_eV": 1.45, "rms_fermi_velocity_1e5_m_per_s": 3.39, "resistivity_times_mean_free_path_1e-16_ohm_m2": 85.3, "lowest_plasma_frequency_eV": 0.73, "highest_plasma_frequency_eV": 1.75, "resistivity_times_mean_free_path_along_best_axis_1e-16_ohm_m2": 55.3, "resistivity_times_mean_free_path_along_worst_axis_1e-16_ohm_m2": 268}, "ground_state": {"method": "r²SCAN", "program": "dft", "energy_above_hull_meV_per_atom": 124, "magnetic_order": "none"}, "notes_on_the_results": {"notes": ["The plasma frequency is 1.75 eV along a, 1.65 along b and 0.73 along c, with a root mean square of 1.45. On their own k-mesh, these sums have 0.17 states per eV and atom at the Fermi level.", "The resistivity times λ is 55.3 × 10⁻¹⁶ Ω m² along a, 74.7 along b and 268 along c, with a harmonic mean of 85.3.", "In this method it has few carriers, whose number rests on a slight overlap of the bands, so these figures are only rough."]}, "run_times": {"this_property": ["r²SCAN single point with band energies, 5 runs (4 atoms, 480 k-points): from 13 s (bands at 342 k-points) to 45 s (bands at 320 k-points) on 4 vCPUs (AMD EPYC), summing to 2.1 min.", "r²SCAN single point with band energies, 2 runs (4 atoms, 480 k-points): 15 s (bands at 864 k-points) and 42 s (bands at 2,410 k-points) on 16 vCPUs (Intel Xeon).", "BoltzTraP2, band interpolation and Boltzmann transport, 4 runs (4 atoms, 2 bands): from 2 s (150 irreducible k-points) to 40 s (2,410 irreducible k-points) on 4 vCPUs (AMD EPYC), summing to 53 s.", "Together these used 27 vCPU-minutes."]}}